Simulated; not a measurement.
{"formula": "FeTiF6", "space_group": "P-1", "property": "band gap", "method": {"name": "HSE06, without phonons or spin–orbit coupling", "program": "our DFT code", "known_error": "In our tests on 44 magnetic insulators of 3d metals, HSE06 missed the measured gap, mostly an edge of absorption, by 0.7 eV on average, and was usually too wide."}, "notes": ["Whether the gap is direct is judged in the zone of the magnetic cell, which is twice as large as the crystal's primitive cell and folds its bands.", "The remaining notes are on the crystal's structure and ground state.", "r²SCAN+U can choose the wrong magnetic order, or give one to a crystal that really has none.", "With a U, an order of the d orbitals can distort a crystal far more than it really does."], "values": {"band_gap_eV": 2.21, "gap_type": "indirect, but nearly direct", "least_direct_gap_eV": 2.23, "sizes_of_the_largest_moments_within_atomic_spheres_μB": {"Fe": 3.48}}, "structure": {"cell": {"a": 5.184, "b": 5.19, "c": 5.481, "alpha": 90.61, "beta": 118.04, "gamma": 119.42}, "sites": [["Fe", "1a", 0, 0, 0], ["Ti", "1g", 0, 0.5, 0.5], ["F", "2i", 0.1026, 0.8451, 0.7399], ["F", "2i", 0.1082, 0.7375, 0.267], ["F", "2i", 0.471, 0.6285, 0.7366]], "relaxed_in": "r²SCAN+U (U = 2.5 eV on Fe and 1.4 eV on Ti)", "starting_structure": "a calculated one from the Open Quantum Materials Database"}, "ground_state": {"method": "r²SCAN+U", "program": "our DFT code", "energy_above_hull_meV_per_atom": 0, "band_gap_eV": 1.56, "magnetic_order": "antiferromagnetic"}, "repeats": [{"of": "a hybrid functional", "report": ["VASP repeated HSE06 on the ground state's structure, at the same band edges, and found a gap of 2.27 eV. It ran on a coarse k-mesh. Its gap is corrected by the change in our DFT code's from that mesh to a finer one, which is under 0.01 eV and is included in that figure.", "Moments in HSE06: Fe 3.49 (3.48 before) μB, with a net moment of 0.00 μB per formula unit."], "run_times": {"this_calculation": ["Our DFT code, HSE06 single point with band energies (16 atoms, 12 k-points, bands at 3 k-points, spin-polarised): 39 s on 16 vCPUs (Intel Xeon)."]}}], "notes_on_the_results": {"notes": ["The remaining notes are on the crystal's structure and ground state.", "The crystal's relaxation began in space group R-3 with 8 atoms in the primitive cell, and didn't keep that symmetry."]}, "run_times": {"this_property": ["Our DFT code, HSE06 single point (16 atoms, 32 k-points, spin-polarised): 2.1 min on 16 vCPUs (Intel Xeon)."]}}